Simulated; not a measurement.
{"formula": "MgPt5As", "space_group": "P4/mmm", "property": "orbital make-up of the electronic states", "method": {"name": "r²SCAN, with Löwdin's projections of the states", "program": "our DFT code", "known_error": "In our tests on 61 crystals, our DFT code and VASP agreed within 0.05 eV on a centre and 1 point on a share nine times in ten, but another choice of orbitals often changes a share by 10 to 60% of itself, and typically moves a centre by 0.1 eV, or by 0.3 for an early metal's d and 0.7 for a metal's p."}, "notes": ["Our DFT code projects the states on free atoms' orbitals, made orthogonal by Löwdin's method, and our own script averages over energy, so counts and shares are approximate.", "A shell's centre is the mean energy of the middle 80% of its filled states, over all its element's atoms, and its marks are the means around their 10% and 90% points. Its count includes its share of the bonds, so a formally empty shell has one too.", "Energies are from the Fermi level, and states are counted down to −12 eV, or −17 for As 4s and As 4p. A shell may have gaps between its marks, so its centre is a mean and needn't be a level. Weight in a distant band can pull a mark far out, and the centre too.", "Densities of states are of both spins, and are converged to about 5%, except beside narrow peaks and in dips. Those at the Fermi level are averaged over about 0.1 eV, so beside a steep edge they take in its tail.", "The rest of the states lies in shells that aren't named, such as most elements' outer s, or in no orbital, as between the atoms. Most metals' empty p shells aren't projected on, so their neighbours' counts and shares take in part of that weight.", "These states are calculated without spin–orbit coupling, which would split Pt 5d."], "values": {"filled_shells": {"Pt 5d": {"electrons_per_atom": 9.0, "centre_eV": -3.17, "lower_mark_eV": -5.6, "upper_mark_eV": -1.0}, "As 4s": {"electrons_per_atom": 1.6, "centre_eV": -12.56, "lower_mark_eV": -13.6, "upper_mark_eV": -4.3}, "As 4p": {"electrons_per_atom": 3.5, "centre_eV": -5.46, "lower_mark_eV": -7.7, "upper_mark_eV": -1.2}}, "states_at_the_fermi_level_per_eV_per_atom": 0.39, "mean_states_per_eV_per_atom_in_ranges_from_the_fermi_level": {"−1.5 to 0 eV": 0.89, "−0.3 to 0 eV": 0.54, "0 to 0.3 eV": 0.27, "0 to 1.5 eV": 0.26}, "shares_at_the_fermi_level_percent": {"Pt 5d": 81, "As 4p": 5, "As 4s": 1, "the rest": 14}, "states_at_the_fermi_level_per_eV_per_atom_of_its_element": {"Pt 5d": 0.43, "As 4s": 0.019, "As 4p": 0.14}}, "structure": {"cell": {"a": 3.948, "c": 7.126}, "sites": [["Mg", "1a", 0, 0, 0], ["Pt", "1c", 0.5, 0.5, 0], ["Pt", "4i", 0, 0.5, 0.2793], ["As", "1d", 0.5, 0.5, 0.5]], "relaxed_in": "r²SCAN", "starting_structure": "a calculated one from the Materials Project"}, "ground_state": {"method": "r²SCAN", "program": "our DFT code", "energy_above_hull_meV_per_atom": 0, "magnetic_order": "none"}, "notes_on_the_results": {"notes": ["Within 1.5 eV of the Fermi level the density of states, per eV and atom and averaged over about 0.1 eV, is highest (1.63) at the lower end of that range. Within 1.5 eV of the Fermi level it is lowest (0.14) at +0.70 eV."]}, "run_times": {"this_property": ["Our DFT code, r²SCAN single point with density of states (7 atoms, 405 k-points, 2,601-point k-mesh for the density of states): 16 s on 4 vCPUs (AMD EPYC)."]}}